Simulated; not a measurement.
{"formula": "MgZrPt2Sb2", "space_group": "I-42d", "property": "electronic permittivity and Born charges", "method": {"name": "HSE06 perturbation theory, with the ions held, on the structure from r²SCAN", "program": "dft", "known_error": "In our tests of HSE06 on 19 crystals without moments, the electronic permittivity was typically 2% from the measured one, and at worst 35% too low."}, "notes": ["The structure's stability wasn't tested in HSE06.", "The remaining notes are on the crystal's structure and ground state.", "The ground state's two gaps alone don't show whether spin–orbit coupling has inverted the bands.", "With spin–orbit coupling a gap in r²SCAN is usually too narrow, unless the bands are inverted, so it needn't be nearer the real one than the gap without."], "caution": "Some of these results are doubtful; see the notes after them.", "values": {"electronic_permittivity": null, "refractive_index": null, "principal_refractive_indices": null, "birefringence": null, "reflectance_below_the_gap": null, "electronic_polarisability_Å3_per_formula_unit": null, "electronic_permittivity_tensor": null, "born_charges_e": null}, "structure": {"cell": {"a": 6.346, "c": 12.727}, "sites": [["Mg", "4a", 0, 0, 0], ["Zr", "4b", 0, 0, 0.5], ["Pt", "8d", 0.2608, 0.25, 0.125], ["Sb", "8c", 0, 0, 0.245]], "relaxed_in": "r²SCAN", "starting_structure": "a calculated one from the Open Quantum Materials Database"}, "ground_state": {"method": "r²SCAN", "program": "dft", "energy_above_hull_meV_per_atom": 0, "magnetic_order": "none"}, "notes_on_the_results": {"notes": ["The numbers that follow are only as calculated, and are too unsure to count as results. The response to a field didn't converge with the k-points of our usual mesh, and no finer one was run.", "Electronic permittivity ε∞, with the ions held: 15.10 in the plane of a and b and 15.26 along c, with a mean of 15.15. Well below the gap and above the vibrations, the mean gives a refractive index of 3.892, and the birefringence is 0.021, with the higher index for a field along c.", "Born charges in e, as means over directions: Mg +2.36, Zr +1.78, Pt −2.89 (principal values −3.49, −3.04 and −2.13), Sb +0.82 (principal values +0.69, +0.76 and +1.01).", "Where the gap without exact exchange is narrow or closed, as it is here, HSE06's electronic permittivity can be far off.", "Spin–orbit coupling may invert the bands, and these values, which leave it out, could then be far off.", "The remaining notes are on the crystal's structure and ground state.", "Without spin–orbit coupling, a narrow gap in r²SCAN of a compound of Sb, Te, Hg or Tl can be too wide as well as too narrow."]}, "run_times": {"this_property": ["HSE06 single point (12 atoms, 32 k-points): 24 s on 16 vCPUs (Intel Xeon).", "HSE06 DFPT permittivity and Born charges with their ground state (12 atoms, 32 k-points): 13 min on 32 vCPUs (Intel Xeon).", "Together these used 6.9 vCPU-hours."]}}